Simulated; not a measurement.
{"formula": "ZnPt3O6", "space_group": "Cmmm", "property": "Seebeck coefficient against doping and temperature", "of": {"carriers": "electrons"}, "method": {"name": "Boltzmann equation at a constant relaxation time, on r²SCAN's bands with spin–orbit coupling", "program": "The DFT code and BoltzTraP2 26.3.1", "known_error": "In our tests on 18 doped crystals with gaps under 1 eV in r²SCAN, it missed 76 measured coefficients by 24 μV/K in the median, and nine in ten by under 100."}, "notes": ["The undoped values hang on the gap, and the coefficient above all on the assumption that electrons and holes have the same relaxation time. At 300 K they hold only for a perfect crystal, since a real one's defects can outnumber so few carriers.", "Each mass is that of one parabolic band with as many electrons and the same conductivity or Seebeck coefficient. Those are of the electrons alone, and count the undoped crystal's own among them.", "While one sign of carrier conducts, the coefficient depends on how the relaxation time changes with energy, and not on its length. The second set of values has scattering in proportion to the density of states, which in doped crystals missed measurements by more, nearly always falling short, and sometimes had the wrong sign.", "Doping only moves the Fermi level in the static crystal's bands, which is crude at 10²¹ per cm³. Phonon drag and polarons are left out, and whether the crystal can be so doped or so heated isn't calculated.", "The remaining notes are on the crystal's structure and ground state.", "The gap of an oxide of Zn, Cd, In or tetravalent Sn in r²SCAN is often half the real one."], "caution": "Some of these results are doubtful; see the notes after them.", "values": {"net_doping_per_cm3": [1e+18, 1e+19, 1e+20, 1e+21], "seebeck_coefficient_microvolt_per_K": {"300 K": [-702, -508, -319, -149], "600 K": [292, 8, -379, -203], "900 K": [222, 202, -53, -229]}, "seebeck_coefficient_with_scattering_by_density_of_states_microvolt_per_K": {"300 K": [-514, -319, -136, -81], "600 K": [425, 206, -268, -156], "900 K": [366, 361, 218, -178]}, "seebeck_coefficient_by_axis_microvolt_per_K": {"a": {"300 K": [-694, -496, -305, -131], "600 K": [-580, -546, -379, -186], "900 K": [-462, -457, -400, -223]}, "b": {"300 K": [-692, -495, -306, -136], "600 K": [-579, -548, -382, -189], "900 K": [-456, -451, -398, -220]}, "c": {"300 K": [-714, -524, -336, -166], "600 K": [406, 198, -377, -217], "900 K": [291, 280, 76, -236]}}, "conductivity_over_relaxation_time_1e18_per_ohm_m_s": {"300 K": [0.011, 0.11, 1.1, 9.7], "600 K": [0.29, 0.25, 0.97, 9.2], "900 K": [2.3, 2.2, 1.8, 9.0]}, "conductivity_over_relaxation_time_by_axis_1e18_per_ohm_m_s": {"a": {"300 K": [0.0089, 0.088, 0.85, 7.1], "600 K": [0.048, 0.088, 0.66, 6.1], "900 K": [0.29, 0.32, 0.7, 5.5]}, "b": {"300 K": [0.0099, 0.098, 0.93, 8.0], "600 K": [0.054, 0.1, 0.75, 7.0], "900 K": [0.34, 0.37, 0.8, 6.3]}, "c": {"300 K": [0.015, 0.15, 1.4, 14], "600 K": [0.78, 0.55, 1.5, 15], "900 K": [6.2, 5.8, 4.0, 15]}}, "undoped_seebeck_coefficient_microvolt_per_K": {"300 K": 555, "600 K": 316, "900 K": 224}, "undoped_seebeck_coefficient_with_scattering_by_density_of_states_microvolt_per_K": {"300 K": 152, "600 K": 440, "900 K": 366}, "undoped_seebeck_coefficient_by_axis_microvolt_per_K": {"a": {"300 K": -936, "600 K": -582, "900 K": -463}, "b": {"300 K": -935, "600 K": -580, "900 K": -456}, "c": {"300 K": 780, "600 K": 419, "900 K": 292}}, "undoped_conductivity_over_relaxation_time_1e18_per_ohm_m_s": {"300 K": 0.0011, "600 K": 0.31, "900 K": 2.3}, "undoped_conductivity_over_relaxation_time_by_axis_1e18_per_ohm_m_s": {"a": {"300 K": 0.0002, "600 K": 0.044, "900 K": 0.29}, "b": {"300 K": 0.00022, "600 K": 0.05, "900 K": 0.33}, "c": {"300 K": 0.0027, "600 K": 0.83, "900 K": 6.2}}, "undoped_carriers_of_each_sign_per_cm3": {"300 K": 2.1e+16, "600 K": 6.4e+18, "900 K": 4.9e+19}, "fermi_level_above_the_conduction_band_bottom_eV": {"300 K": [-0.13, -0.07, 0.0, 0.07], "600 K": [-0.23, -0.2, -0.09, 0.04], "900 K": [-0.25, -0.24, -0.18, 0.0]}, "conductivity_mass_in_electron_masses": {"300 K": [2.5, 2.5, 2.6, 2.9], "600 K": [2.9, 2.9, 3.0, 3.0], "900 K": [3.1, 3.1, 3.1, 3.2]}, "seebeck_mass_in_electron_masses": {"300 K": [5.2, 5.2, 5.5, 6.1], "600 K": [5.1, null, 5.1, 4.9], "900 K": [4.5, 4.5, 4.5, 4.4]}, "highest_power_factor_over_relaxation_time_1e10_W_per_m_K2_s": {"300 K": 22, "600 K": 38, "900 K": 47}, "doping_at_that_power_factor_per_cm3": {"300 K": 1e+21, "600 K": 1e+21, "900 K": 1e+21}, "seebeck_coefficient_at_that_power_factor_microvolt_per_K": {"300 K": -149, "600 K": -203, "900 K": -229}, "gap_of_these_bands_eV": 0.48}, "structure": {"cell": {"a": 7.112, "b": 9.937, "c": 3.173}, "sites": [["Zn", "2a", 0, 0, 0], ["Pt", "2b", 0.5, 0, 0], ["Pt", "4f", 0.25, 0.25, 0.5], ["O", "4j", 0, 0.1493, 0.5], ["O", "8p", 0.211, 0.3722, 0]], "relaxed_in": "r²SCAN", "starting_structure": "a calculated one from the Materials Project"}, "ground_state": {"method": "r²SCAN", "program": "dft", "energy_above_hull_meV_per_atom": 0, "magnetic_order": "none"}, "notes_on_the_results": {"notes": ["The undoped crystal's own electrons and holes change the coefficient by 10 μV/K or more up to 10²⁰ per cm³ at 600 K and up to 10²⁰ at 900 K, and the second set's often at heavier doping and lower temperature too. Those values, of which some even have their sign reversed, hang on the gap, and on giving electrons and holes the same relaxation time. r²SCAN usually makes a gap too narrow. HSE06 gives these bands a gap of 1.12 eV.", "The bands have a gap of 0.48 eV, against a gap of 0.55 eV without spin–orbit coupling.", "Within 0.3 eV of their bottom, the conduction bands have minima at the zone-boundary point k = (0, 0, 0.5) (one valley), at the zone-boundary point k = (0, 1, 0.5) (one valley, 0.03 eV higher), at a point near k = (0, 0.19, 0.5) (2 valleys, 0.23 eV higher) and at a point near k = (0.14, 1, 0.39) (2 valleys, 0.26 eV higher). Here k is in the reciprocal axes of the conventional cell. Valleys with a barrier of under 15 meV between them count as one. Where two bands cross, the interpolation can make the crossing look like a valley.", "The sums count the calculated bands' states within 1.2 eV of the band edges, with BoltzTraP2's limit on the Fermi function's argument (fd._FD_XMAX) set to 60. For the second set, our script finds the mean squared velocity at each energy in bins of 0.005 meV, on up to eight randomly shifted k-meshes.", "BoltzTraP2 interpolated the bands from 516 k-points that symmetry leaves distinct, and misses further points near the edges by about 1 meV. As a check, the sums were repeated with those further points in the interpolation, with other random shifts. That changes the given tables of Seebeck coefficients and conductivities by 1% or less, with a coefficient's size taken as at least 86 μV/K and at most 500. A Seebeck mass is also null where the coefficient is under 10 μV/K in size.", "The values without an axis are for grains of all orientations side by side. It can conduct under 5% as well along a as it does at best, so the coefficient there is of little use, and a few carriers of the other sign can set it.", "The highest power factor is sought among the dopings of 10¹⁷ to 10²¹ per cm³ that give the coefficient the carriers' own sign, and leave the Fermi level within 0.5 eV of the gap. At 300, 600 and 900 K it is still rising at one of those limits."]}, "run_times": {"this_property": ["r²SCAN+SOC single point with band energies, 4 runs (10 atoms, 150 k-points): from 10 s (bands at 25 k-points) to 32 s (bands at 254 k-points) on 16 vCPUs (AMD EPYC), summing to 80 s.", "BoltzTraP2, band interpolation and Boltzmann transport, 2 runs (10 atoms, 5 bands): 46 s (516 irreducible k-points) and 50 s (548 irreducible k-points) on 4 vCPUs (Intel Xeon).", "BoltzTraP2, band interpolation and search for valleys (10 atoms, 5 bands, 516 irreducible k-points): 18 s on 4 vCPUs (Intel Xeon).", "Together these used 29 vCPU-minutes."]}}